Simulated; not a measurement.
{"formula": "Ca2MgAu4Si3", "space_group": "P-4m2", "property": "Mössbauer parameters", "of": {"nucleus": "197Au"}, "method": {"name": "r²SCAN", "program": "dft", "known_error": "Those of linear gold(I) were 11 to 38% too small, and those of square-planar gold(III) up to 1.9 mm/s off, most of all where the measured one is near zero."}, "notes": ["Spin–orbit coupling is left out, which can move the gradients at and beside Au. In our tests it moved some heavy elements' by next to nothing, and Bi's in Bi₂Se₃ by over half.", "The line was fitted to shifts from −1.47 to +2.45 mm/s, so one outside that range may be further off."], "caution": "Some of these results are doubtful; see the notes after them.", "structure": {"cell": {"a": 4.284, "c": 10.64}, "sites": [["Ca", "2g", 0, 0.5, 0.262], ["Mg", "1a", 0, 0, 0], ["Au", "1c", 0.5, 0.5, 0.5], ["Au", "1d", 0, 0, 0.5], ["Au", "2g", 0, 0.5, 0.8577], ["Si", "1b", 0.5, 0.5, 0], ["Si", "2g", 0, 0.5, 0.6314]], "relaxed_in": "r²SCAN", "starting_structure": "a calculated one from the Alexandria database"}, "values": {"sites": {"Au1": {"isomer_shift_mm_per_s": null, "quadrupole_splitting_mm_per_s": -0.68, "Vzz_1e21_V_per_m2": -6.39, "asymmetry": 0, "Vzz_axis": "along c"}, "Au2": {"isomer_shift_mm_per_s": null, "quadrupole_splitting_mm_per_s": -0.31, "Vzz_1e21_V_per_m2": -2.95, "asymmetry": 0, "Vzz_axis": "along c"}, "Au3": {"isomer_shift_mm_per_s": null, "quadrupole_splitting_mm_per_s": 2.67, "Vzz_1e21_V_per_m2": 25.1, "asymmetry": 0.07, "Vzz_axis": "at right angles to c"}}}, "ground_state": {"method": "r²SCAN", "program": "dft", "energy_above_hull_meV_per_atom": 40, "magnetic_order": "none"}, "notes_on_the_results": {"notes": ["The parameters are for atoms at rest. Velocities are for the γ ray of 77.3 keV. The splitting has the sign of eQVzz, for the ground level's tabulated quadrupole moment Q of +547 mb (Stone, IAEA, INDC(NDS)-0833, 2021). A site's number counts its element's sites in the structure's order.", "At Au1 the isomer shift comes out as +2.79 mm/s.", "At Au1, a coarser mesh of k-points changes the quadrupole splitting by 0.04 mm/s.", "At Au2 the isomer shift comes out as +2.76 mm/s.", "At Au3 the isomer shift comes out as +5.10 mm/s.", "By Löwdin's projections in the DFT code, Au1's d orbitals hold 9.58 electrons, and dxy + dx²−y² − (dxz + dyz)/2 − dz² is +0.02, with z along the axis of Vzz; Au2's d orbitals hold 9.58 electrons, and dxy + dx²−y² − (dxz + dyz)/2 − dz² is +0.02, with z along the axis of Vzz; Au3's d orbitals hold 9.62 electrons, and dxy + dx²−y² − (dxz + dyz)/2 − dz² is −0.05, with z along the axis of Vzz. These counts move charge from anions to cations, so they compare only between sites with like neighbours, and to about 0.03 electron. A positive imbalance makes Vzz more positive, but uneven p orbitals, which aren't counted, often outweigh it.", "The isomer shift is against a source in Pt, from the density at the nucleus by a straight line that is fitted to the measured shifts of 12 sites. It misses those by nearly a fifth of their range, so the shift isn't given as a value."]}, "run_times": {"this_property": ["r²SCAN single point with electric field gradients (10 atoms, 1,960 k-points): 95 s on 4 vCPUs (Intel Xeon).", "r²SCAN single point with electric field gradients on a coarser k-mesh as a check (10 atoms, 968 k-points): 82 s on 4 vCPUs (Intel Xeon).", "r²SCAN single point (10 atoms, 432 k-points): 33 s on 4 vCPUs (AMD EPYC).", "Together these used 14 vCPU-minutes."]}}